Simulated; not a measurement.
{"formula": "Ca3Pd20Si6", "space_group": "Fm-3m", "property": "Bader charges", "method": {"name": "r²SCAN, with Bader's analysis of the density", "program": "our DFT code", "known_error": "In our tests on over 100 crystals, our DFT code's and VASP's mean charges of an element differed by 0.01 e in the median, and by about 0.3 e at most, in perchlorates, where our DFT code's match a calculation with all the electrons."}, "notes": ["A Bader charge is not an oxidation state: in a salt it's usually smaller, and in an alloy it also counts how the atoms share the space.", "Our own script averages the atoms' charges, and gives any maximum of the density on a bond between two like atoms of a non-metal or metalloid to those atoms.", "Electrons between the atoms, as in an electride, count as an atom's unless the density has a maximum there."], "values": {"mean_charges_e": {"Ca": 1.41, "Pd": -0.48, "Si": 0.88}, "mean_basin_volumes_Å3": {"Ca": 12.4, "Pd": 18.0, "Si": 9.9}}, "structure": {"cell": {"a": 12.225}, "sites": [["Ca", "4a", 0, 0, 0], ["Ca", "8c", 0.25, 0.25, 0.25], ["Pd", "32f", 0.3848, 0.3848, 0.3848], ["Pd", "48h", 0, 0.1727, 0.1727], ["Si", "24e", 0.2675, 0, 0]], "relaxed_in": "r²SCAN", "starting_structure": "a calculated one from the Alexandria database"}, "ground_state": {"method": "r²SCAN", "program": "our DFT code", "energy_above_hull_meV_per_atom": 0, "magnetic_order": "none"}, "run_times": {"this_property": ["Our DFT code, r²SCAN single point with Bader charges (29 atoms, 6×6×6 k-mesh): 45 s on 16 vCPUs (Intel Xeon)."]}}